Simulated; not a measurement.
{"formula": "Ti4FeNi", "space_group": "F-43m", "property": "electric field gradients and quadrupole couplings", "method": {"name": "r²SCAN", "program": "our DFT code", "known_error": "In our tests on 74 crystals, none a known magnet or with a U, 83 quadrupole couplings lay typically 10% from the measured ones, but small ones can be far off, and in four salts with nearly degenerate d orbitals Fe's Mössbauer splittings were mostly 1.6 to 3 times too large."}, "notes": ["The gradients are for atoms at rest. Vzz is the tensor's principal value of largest size. A coupling is the size of eQVzz/h, for the isotope's tabulated quadrupole moment Q (Stone, IAEA, INDC(NDS)-0833, 2021). A site's number counts its element's sites in the structure's order.", "The gradient at Ni is less sure than the known error says. In our repeats of gradients over 0.3 × 10²¹ V/m² that passed our other checks, our DFT code's and VASP's sizes differed by over a quarter at 17 of 48 sites of Ni and 12 of 44 of Ir, against 4% of all others.", "The gradients are those of the magnetic state, whose order, uneven filling of the orbitals or slight distortion can give a site a gradient or an asymmetry that the structure's symmetry forbids. Where it makes a site's atoms differ, the largest is given. An NQR line leaves out the hyperfine field of that order, which would split it.", "The remaining notes are on the crystal's structure and ground state.", "r²SCAN puts the magnetic metals Cr, Fe and Co too low in energy beside many of their compounds, so one that has been made can seem unstable, most of all where that element is among its competing phases.", "r²SCAN can give a metal moments that are too large, or that the real one lacks, and can choose the wrong order."], "caution": "Some of these results are doubtful; see the notes after them.", "structure": {"cell": {"a": 11.3}, "sites": [["Ti", "16e", 0.1337, 0.1337, 0.1337], ["Ti", "24f", 0.305, 0, 0], ["Ti", "24g", 0.5643, 0.25, 0.25], ["Fe", "16e", 0.9174, 0.9174, 0.9174], ["Ni", "16e", 0.3484, 0.3484, 0.3484]], "relaxed_in": "r²SCAN", "starting_structure": "a calculated one from the Materials Project"}, "values": {"sites": {"Ti1": {"Vzz_1e21_V_per_m2": -0.54, "asymmetry": 0.0, "Vzz_axis": "along ⟨111⟩", "isotope": "49Ti", "quadrupole_coupling_size_MHz": 3.25, "highest_NQR_line_MHz": 0.697}, "Ti2": {"Vzz_1e21_V_per_m2": -4.29, "asymmetry": 0.24, "Vzz_axis": "along ⟨110⟩ (towards a neighbouring Ni)", "isotope": "49Ti", "quadrupole_coupling_size_MHz": 25.6, "highest_NQR_line_MHz": 5.47}, "Ti3": {"Vzz_1e21_V_per_m2": -3.13, "asymmetry": 0.86, "Vzz_axis": "along ⟨110⟩ (towards a neighbouring Fe)", "isotope": "49Ti", "quadrupole_coupling_size_MHz": 18.7, "highest_NQR_line_MHz": 3.68}, "Fe": {"Vzz_1e21_V_per_m2": 0.98, "asymmetry": 0.0}, "Ni": {"Vzz_1e21_V_per_m2": 6.44, "asymmetry": 0.0, "isotope": "61Ni", "quadrupole_coupling_size_MHz": 25.2, "highest_NQR_line_MHz": 12.6}}}, "ground_state": {"method": "r²SCAN", "program": "our DFT code", "energy_above_hull_meV_per_atom": 8, "magnetic_order": "ferrimagnetic"}, "notes_on_the_results": {"notes": ["At Fe and Ni, a coarser mesh of k-points may change the gradient by up to a quarter, or by 0.04 × 10²¹ V/m² where it is small.", "Where the asymmetry is near 1, Vzz's sign and axis say little."]}, "run_times": {"this_property": ["Our DFT code, r²SCAN single point with electric field gradients, 2 runs (24 atoms, spin-polarised): 1.9 min (7×7×7 k-mesh) and 3.2 min (8×8×8 k-mesh) on 16 vCPUs (Intel Xeon)."]}}